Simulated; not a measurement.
{"formula": "Zn2Si2SbAs3", "space_group": "C2", "property": "point defect", "of": {"defect": "Si vacancy"}, "method": {"name": "HSE06 supercell at one k-point, with the atoms held where r²SCAN left them after a search in PBEsol, and corrected for its size", "program": "VASP 6.6.1, with our DFT code for the band gap and the permittivities, and pydefect 0.10.1 for the correction"}, "notes": ["Charges from +2 to −4 were calculated, in a supercell of 48 atoms whose images lie 10.6 Å apart. There, at one mean-value k-point, away from Γ, VASP relaxed 55 defect structures with PBEsol, and then, with r²SCAN, the best at each charge that the defect held. A relaxation stops, often at its first step in the second functional, once it is predicted to gain under 4 meV more in the first or 8 meV in the second, and that gain is counted. One that runs out of steps may have up to 50 meV left. The size correction (after Kumagai and Oba) uses a static permittivity of 13.1 to 13.9 by axis."], "caution": "Some of these results are doubtful; see the notes after them.", "structure": {"cell": {"a": 12.498, "b": 5.71, "c": 5.738, "beta": 116.67}, "sites": [["Zn", "4c", 0.1306, 0, 0.8673], ["Si", "4c", 0.1291, 0.5255, 0.3906], ["Sb", "2a", 0, 0.2702, 0], ["As", "2b", 0, 0.755, 0.5], ["As", "4c", 0.2499, 0.2658, 0.7359]], "relaxed_in": "r²SCAN", "starting_structure": "a calculated one, made by putting other elements into a structure from the Materials Project or the Crystallography Open Database and relaxing it with the learned potential PET-OMat"}, "values": {"host_band_gap_eV": 1.38, "stable_charges": null, "transition_levels": [{"charges": "+2/+1", "above_valence_band_eV": 0.06, "below_conduction_band_eV": 1.32}, {"charges": "+1/0", "above_valence_band_eV": 0.27, "below_conduction_band_eV": 1.11}, {"charges": "0/-2", "above_valence_band_eV": 1.04, "below_conduction_band_eV": 0.34}, {"charges": "-2/-3", "above_valence_band_eV": null, "below_conduction_band_eV": null}]}, "ground_state": {"method": "r²SCAN", "program": "our DFT code", "energy_above_hull_meV_per_atom": 32, "magnetic_order": "none"}, "notes_on_the_results": {"notes": ["VASP then ran HSE06 on seven of the defect's structures and on the perfect cell, with the atoms held. Those are the states that were stable in r²SCAN or might become so, and the hybrid hasn't tested any other charge. The valence-band top is the perfect cell's highest level, moved by r²SCAN's step from its k-point to the true top, and the gap of 1.4 eV is HSE06's by our DFT code. These values leave out spin–orbit coupling, which narrows the ground state's gap by 0.09 eV.", "A hybrid can put a charge's structures and spins in another order than r²SCAN does, and tends to favour bonds between anions. So any other one that r²SCAN had relaxed was to be repeated too, if by r²SCAN's differences of energy it would come within 0.2 eV of being stable in HSE06, or within 0.8 eV where it has more such bonds than r²SCAN's choice. That added one run, at a charge of −2, but that changes none of the stable states.", "The level (+2/+1) lies 0.06 eV above the valence-band top and 1.32 eV below the conduction-band bottom. (+1/0) lies 0.27 eV above the valence-band top and 1.11 eV below the conduction-band bottom. (0/−2) lies 1.04 eV above the valence-band top and 0.34 eV below the conduction-band bottom. It takes more than one electron at once (negative U), and there the charge −1 lies 0.22 eV higher.", "At a charge of −3, with one unpaired electron and 55% of the atoms' spin on one Sb and one As, its 3 nearest As (at first 2.38 Å away) move about 0.2 Å inwards, and its nearest Sb (at first 2.55 Å away) moves about 0.5 Å inwards. At a charge of −2, its 3 nearest As (at first 2.38 Å away) move about 0.2 Å inwards, and its nearest Sb (at first 2.55 Å away) moves about 0.7 Å inwards, and one As and one Sb have formed a bond of 2.92 Å. At a charge of 0, one Sb atom nearby moves 2.0 Å, into the empty site, and then has 3 As at 2.67 Å. At a charge of +1, with one unpaired electron and 43% of the atoms' spin on one Si, one Sb atom nearby moves 2.0 Å, into the empty site, and then has 3 As at 2.65 to 2.69 Å. At a charge of +2, one Sb atom nearby moves 2.0 Å, into the empty site, and then has 3 As at 2.64 to 2.68 Å.", "At a charge of −2 or above, the vacancy's holes can bond the anions around it in many ways. So further starting structures brought those anions together, or moved one towards the empty site. The most promising new structures, if any, were also relaxed in r²SCAN, and count where it finds them clearly lower. A still lower one isn't ruled out. That near the valence-band top, and at so high a charge, (+2/+1) may not lie in the gap at all, given the error of the correction for the cell's size.", "At a charge of 0, +1 and +2 it has in effect become Sb on Si's site beside a vacancy of Sb. No barrier to that change was calculated, so a plain vacancy may persist, with other levels. Only the nearest neighbours are listed, so longer bonds may be left out.", "The closed shell at a charge of −4 didn't come out stable, but may be, since in r²SCAN the size correction and the valence-band top's move to HSE06's come to over two thirds of its level's height.", "The charge +1 is stable by only 0.11 eV, which is within this method's error, so it may not be stable at all.", "Separate calculations, on this crystal or similar ones, suggest that, at a charge of −4, the vacancy may have a lower structure than this search found, in which an atom of another element has left its own site for the empty one. So the values that this is estimated to change most aren't given, and others may be off by some tenths of an eV. The other values and notes are for the structures that were found, which may persist behind a barrier that wasn't calculated.", "The remaining notes are on the crystal's structure and ground state.", "Without spin–orbit coupling, a narrow gap in r²SCAN of a compound of Sb, Te, Hg or Tl can be too wide as well as too narrow."], "on_the_method": {"known_error": "This sort of defect wasn't checked systematically, but donors' levels deeper than 0.1 eV were 0.3 eV from measured ones on average, and anion vacancies' 0.5 eV."}}, "run_times": {"this_property": ["Our DFT code, r²SCAN single point (8 atoms, 48 k-points): 6 s on 4 vCPUs (AMD EPYC 9R45).", "Our DFT code, HSE06 single point with band energies (8 atoms, 75 k-points, bands at 2 k-points): 1.7 min on 16 vCPUs (AMD EPYC).", "Our DFT code, r²SCAN single point with band energies (8 atoms, 5×5×5 k-mesh, bands at 4 k-points): 13 s on 4 vCPUs (Intel Xeon 6975P-C).", "Our DFT code, r²SCAN DFPT Γ-point phonons, permittivity and Born charges with their ground state (8 atoms, 128 k-points, 432-point k-mesh for the density and further k-points of its own for the field's response): 4.8 min on 16 vCPUs (AMD EPYC).", "pydefect, finite-size charge corrections, 55 runs: 2 to 4 s each on 4 vCPUs (AMD EPYC), summing to 2.2 min.", "Its runs, timed or not, include those on the perfect crystal, and the semilocal search for the defect's structures."]}}